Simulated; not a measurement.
{"formula": "CsLi2AcSb2", "space_group": "P-3m1", "property": "effective masses", "method": {"name": "r²SCAN+rVV10 without spin–orbit coupling or phonons, as the bare bands' conductivity masses, averaged over each edge's carriers at 300 K", "program": "The DFT code and BoltzTraP2 26.3.1", "known_error": "In our tests against HSE06 with spin–orbit coupling, r²SCAN's mean masses were 8% off for the electrons of 12 semiconductors and 13% off for the holes of nine, which were mostly too light."}, "notes": ["A carrier's mass is the harmonic mean over directions.", "The distance to the next band is the least at one k-point, among the states within 0.1 eV of the edge.", "Spin–orbit coupling on its heavy atoms can change the masses markedly.", "Spin–orbit coupling splits a degenerate valence top, and can make the holes' density-of-states mass lighter.", "The remaining notes are on the crystal's structure and ground state.", "Without spin–orbit coupling, a narrow gap in r²SCAN+rVV10 of a compound of Sb, Te, Hg or Tl can be too wide as well as too narrow.", "With spin–orbit coupling a gap in r²SCAN+rVV10 is usually too narrow, so it needn't be nearer the real one than the gap without."], "structure": {"cell": {"a": 4.835, "c": 9.88}, "sites": [["Cs", "1a", 0, 0, 0], ["Li", "2d", "1/3", "2/3", 0.2724], ["Ac", "1b", 0, 0, 0.5], ["Sb", "2d", "1/3", "2/3", 0.7026]], "relaxed_in": "r²SCAN+rVV10", "starting_structure": "a calculated one from the Alexandria database"}, "values": {"electron_mass_mₑ": 0.5, "electron_masses_by_direction_mₑ": {"in the ab plane": 0.39, "along c": 1.1}, "electron_density_of_states_mass_mₑ": 1.4, "effective_density_of_conduction_states_at_300_K_per_cm3": 4.1e+19, "conduction_bottom_at": "M", "distance_to_the_next_conduction_band_eV": 0.67, "hole_mass_mₑ": 0.48, "hole_masses_by_direction_mₑ": {"in the ab plane": 0.34, "along c": 3.3}, "hole_density_of_states_mass_mₑ": 1.0, "effective_density_of_valence_states_at_300_K_per_cm3": 2.5e+19, "valence_top_at": "Γ", "distance_to_the_next_valence_band_eV": 0.0}, "ground_state": {"method": "r²SCAN+rVV10", "program": "dft", "energy_above_hull_meV_per_atom": 0, "magnetic_order": "none"}, "notes_on_the_results": {"notes": ["Two bands meet at the valence top, to within 5 meV."]}, "run_times": {"this_property": ["r²SCAN+rVV10 single point with band energies, 2 runs (6 atoms, 75 k-points): 20 s (bands at 44 k-points) and 20 s (bands at 47 k-points) on 4 vCPUs (Intel Xeon).", "r²SCAN+rVV10 single point with band energies, 4 runs (6 atoms, 75 k-points): from 5 s (bands at 200 k-points) to 15 s (bands at 252 k-points) on 16 vCPUs, summing to 41 s.", "BoltzTraP2, band interpolation and Boltzmann transport (6 atoms, 4 bands, 503 irreducible k-points): 46 s on 4 vCPUs (AMD EPYC).", "Together these used 17 vCPU-minutes."]}}